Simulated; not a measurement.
{"formula": "Sc3SeS3", "space_group": "I4_132", "property": "vacancy", "of": {"defect": "Sc vacancy", "charge": 0}, "method": {"name": "r²SCAN supercell, relaxed in a fixed cell", "program": "dft", "known_error": "In 25 pure metals the vacancy's energy was 0.3 eV from the measured one on average and up to 1.1 eV off; no alloy or metallic compound was checked, and of magnetic compounds only two oxides, whose O vacancies were 0.3 and 0.9 eV too high."}, "notes": ["It is in a supercell of 56 atoms that repeats every 10.6 Å.", "In the compound the chemical potential of Sc is at most its element's, and wherever it is lower, the vacancy costs less by as much."], "caution": "Some of these results are doubtful; see the notes after them.", "structure": {"cell": {"a": 10.58}, "sites": [["Sc", "24g", 0.125, 0.1358, 0.3858], ["Se", "8a", 0.125, 0.125, 0.125], ["S", "24h", 0.125, 0.3694, 0.8806]], "relaxed_in": "r²SCAN", "starting_structure": "a calculated one from the Alexandria database"}, "values": {"formation_energy_with_its_atom_put_in_its_element_eV": 2.52, "the_same_with_no_atom_moved_eV": 3.06, "element_as": "hcp Sc (space group P6_3/mmc, ferromagnetic in r²SCAN, unlike the real metal; the moments lower that metal by about 40 meV per Sc atom)", "change_of_net_moment_muB": 0.0}, "ground_state": {"method": "r²SCAN", "program": "dft", "energy_above_hull_meV_per_atom": 48, "magnetic_order": "none"}, "notes_on_the_results": {"notes": ["The energy with no atom moved is rough, since it adds the gain by relaxing as found on the relaxation's coarser k-points.", "Relaxing moves the nearest atoms: 4 S by 0.09 Å outwards on average; 2 Se by 0.01 Å outwards.", "The final run's finer k-points lowered the vacancy's energy by 0.08 eV, which is included. A learned potential (PET-OMat) gave DFT its first guess. It also pushed the atoms around this vacancy to look for other minima, and the lowest that it reached in that way led DFT to a higher form. Also relaxed: the same site from a pushed guess, 0.23 eV higher (its largest move is Sc's 2.09 Å and its shortest new contact is S–Sc at 2.49 Å). That comparison is only on the relaxation's coarser k-points.", "The remaining notes are on the crystal's structure and ground state.", "The ground state's Fermi level lies about 1.0 eV above a gap of about 1.3 eV, with 4 electrons between them for every 28 atoms."]}, "run_times": {"this_property": ["The learned potential PET-OMat, relaxations of a supercell with a vacancy (55 atoms, 1 defect position): 45 s on 16 vCPUs (AMD EPYC).", "r²SCAN relaxation in a fixed cell, 3 runs (3×3×3 k-mesh): from 51 s to 71 s (both of those: 55 atoms, 4 steps) on 16 vCPUs (AMD EPYC), summing to 2.9 min.", "r²SCAN single point, 5 runs (55 atoms): from 64 s to 1.7 min (both of those: 3×3×3 k-mesh, spin-polarised) on 16 vCPUs (AMD EPYC), summing to 7.0 min.", "r²SCAN single point, 3 runs: from 30 s (28 atoms, 54 k-points) to 1.9 min (55 atoms, 3×3×3 k-mesh) on 4 vCPUs (Intel Xeon 6975P-C), summing to 3.4 min.", "Together these used 3.1 vCPU-hours.", "Its runs, timed or not, include those on the perfect crystal, but not any shared ones behind its element's energy."]}}